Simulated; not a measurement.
{"material": "amorphous SiO₂/largely crystalline HfO₂ with an oxide layer of 75% Ge and 25% Mg", "family": "dipole layers between amorphous silica and largely crystalline hafnia", "design": {"dopant": "Mg", "codopant": "Ge", "share": 75}, "added_cations_1e14_per_cm2": {"Ge": 5.44, "Mg": 1.81}, "method": "Learned potentials made this structure. NEP89 quenched the two films, and PET-MAD relaxed them, and then, with every mass set to 25 u, melted the middle of the stack at 5000 K, held it at 3200 K for 4.5 ps, cooled it to 1400 K in 9 ps and then to 100 K, and relaxed it. r²SCAN at 500 eV (PAW, Γ point, dipole correction) then relaxed it for up to 12 steps, towards 0.12 eV/Å. Atoms tagged 0 stayed where the potentials put them, and those tagged 2 moved as one body. The undoped stacks' and crystalline oxides' values were calculated beforehand in the DFT code, with the same PAW files. A threshold shift is the vacuum step of a blank, which is the same stack with a layer of HfO₂, less this stack's.", "check_against_measurements": "This method missed its check: for six elements, differences between mean shifts were 0.32 V off, where 0.25 was allowed and predicting no change gives 0.44. That supports a large change's direction, and not its size. The other quantities are unchecked. No measured shift was compared for Ge.", "limits": "There is no silicon channel, gate metal or fixed charge, and the layer was put at the interface by hand. The potentials have no explicit long-range electrostatics. PET-MAD's energies favour large dipoles more than r²SCAN's do, so it probably exaggerates differences between layers. The slab's free faces can set its gap. The melt's height is fixed by an assumed volume for each oxide, which the added thickness mostly repeats.", "note": "This is one small glass. Its step scatters from glass to glass by 0.6 to 1.2 V, depending on the layer, so only the mean of many is a prediction. A state's shares are as the DFT code divides it among the atoms, and another division would give other shares.", "zero_of_the_shifts": "The blank only adds HfO₂ to HfO₂, which should shift nothing, yet its vacuum step lies 0.26 ± 0.05 V from that of the stack with no layer, for an unknown cause. So the zero of these shifts is unsure by about that much, and those from the blank were mostly more negative than the measured ones. This layer's mean shift is negative from the blank and positive from the stack with no layer, so the calculation doesn't show which way it moves a threshold.", "threshold_shift_of_all_cells_V": {"mean": -0.193, "standard_error": 0.07, "cells": 127, "mean_from_the_stack_with_no_layer": 0.063}, "r2SCAN": {"vacuum_step_hafnia_less_silica_eV": -2.283, "slab_gap_eV": 3.543, "highest_filled_state_shares": {"O": 0.95, "Si": 0.0, "Hf": 0.01, "Mg": 0.02, "Ge": 0.02}, "lowest_empty_state_shares": {"O": 0.39, "Si": 0.0, "Hf": 0.61, "Mg": 0.0, "Ge": 0.0}, "threshold_shift_V": 1.736, "largest_force_left_eV_per_angstrom": 0.052, "dopants": {"Ge": {"effective_coordination_number": 4.08, "oxygen_bond_angstrom": 1.756, "share_of_its_oxygens_on_Si": 0.33, "share_of_its_oxygens_on_Hf": 0.38}, "Mg": {"effective_coordination_number": 4.26, "oxygen_bond_angstrom": 1.998, "share_of_its_oxygens_on_Si": 0.2, "share_of_its_oxygens_on_Hf": 0.6}}, "Si_O_Si_bridges": 44, "oxygens_on_one_Si": 8, "O_O_bonds": 0}, "structure_from_the_learned_potentials": {"cell_angstrom": [10.5, 10.5, 29.0], "elements": "O O Si Si O O O O O Si O O O Si Si Si O O Si O Si O O Si O Si O Si O O O O O O O Si Si O Si O Si Si Si O O O Si Si O Si O O O O Si O O Si O O O O O O Si O O O O O Si O Hf O O O O Hf Hf Hf O O O O O Hf O Hf O Hf O O O O Hf Hf O O Hf O O O Hf Hf Hf O O O O Hf O O Hf O O Hf Hf O O O O O O O O Hf O Hf O O O O Hf O O O Hf Hf O Hf O O Hf O O O O Mg O O Ge O O Ge O Ge O Ge Ge Ge O Mg O O O O", "tags": "0101110001010011111010110011101101100000001000010100000110111011010100112212122211112121211122221212111212221122211211221221111211121221222112121111111111111111111111", "positions_angstrom": [[4.548, 9.423, 6.425], [9.862, 3.596, 9.41], [1.286, 8.733, 9.034], [0.499, 2.538, 9.898], [1.823, 3.923, 12.988], [3.916, 2.141, 11.267], [8.358, 1.677, 8.595], [8.595, 7.397, 7.888], [8.01, 4.345, 7.7], [4.35, 5.529, 10.215], [7.079, 8.586, 5.935], [10.387, 1.88, 11.242], [4.397, 6.359, 8.812], [4.321, 5.8, 7.315], [6.978, 1.646, 13.615], [4.568, 2.689, 12.655], [9.213, 8.971, 10.166], [10.415, 7.766, 12.152], [9.661, 6.351, 11.855], [0.946, 1.65, 8.577], [9.351, 7.527, 9.34], [2.76, 8.645, 8.346], [5.93, 1.477, 9.807], [1.058, 3.561, 14.379], [8.089, 6.135, 5.709], [7.242, 4.876, 6.356], [9.173, 8.778, 17.842], [4.594, 2.431, 9.809], [4.401, 4.275, 12.906], [6.336, 0.711, 5.453], [5.564, 8.589, 15.139], [2.875, 5.551, 10.921], [6.229, 2.314, 7.492], [3.749, 6.721, 13.493], [10.307, 7.19, 15.966], [0.662, 1.818, 6.966], [0.393, 9.435, 6.359], [3.767, 2.085, 8.427], [6.037, 2.273, 5.895], [2.039, 2.406, 6.39], [8.977, 3.139, 8.164], [6.831, 1.205, 8.493], [10.337, 9.182, 11.37], [0.237, 0.528, 6.06], [6.647, 10.227, 7.872], [4.456, 2.57, 5.754], [3.451, 2.866, 7.009], [9.992, 1.396, 12.74], [1.895, 8.942, 5.917], [1.721, 4.569, 11.491], [9.952, 2.892, 6.881], [6.951, 3.549, 5.383], [3.434, 4.455, 7.292], [9.718, 8.455, 5.766], [8.378, 7.651, 6.301], [4.888, 4.035, 9.836], [1.764, 3.402, 10.363], [3.227, 8.516, 6.772], [0.44, 2.022, 13.931], [0.292, 5.263, 11.545], [3.945, 1.884, 13.927], [3.613, 6.975, 6.445], [1.35, 5.326, 17.664], [5.278, 6.206, 11.367], [6.135, 9.835, 6.374], [8.838, 5.877, 13.158], [0.512, 7.299, 9.21], [8.806, 6.467, 10.451], [0.296, 9.447, 7.972], [5.799, 5.492, 6.749], [4.964, 5.79, 12.916], [1.226, 9.456, 10.498], [1.649, 0.038, 22.087], [5.484, 8.792, 21.608], [8.008, 8.351, 13.831], [0.281, 0.042, 23.56], [1.407, 6.944, 19.908], [9.486, 1.788, 23.187], [1.648, 7.038, 22.086], [9.486, 8.786, 23.19], [3.71, 4.983, 18.64], [9.447, 0.089, 19.511], [4.251, 0.024, 19.85], [6.581, 0.102, 13.433], [5.529, 7.041, 23.566], [7.928, 7.091, 17.902], [8.341, 0.038, 23.616], [5.459, 5.416, 19.533], [2.761, 1.788, 21.803], [0.07, 5.228, 19.452], [1.33, 3.566, 19.851], [3.654, 6.736, 16.494], [0.282, 7.041, 23.561], [8.341, 3.538, 23.614], [4.234, 8.786, 23.191], [6.898, 7.038, 22.092], [4.229, 7.113, 19.761], [0.234, 5.294, 21.603], [2.883, 0.272, 18.415], [8.009, 1.788, 21.804], [3.795, 8.894, 18.036], [9.391, 6.926, 19.471], [7.949, 3.504, 18.204], [1.649, 3.538, 22.086], [5.365, 8.806, 19.487], [8.34, 7.037, 23.617], [5.53, 0.04, 23.565], [8.01, 5.289, 21.803], [3.743, 2.156, 18.764], [5.507, 1.666, 19.562], [8.012, 8.787, 21.804], [5.53, 3.54, 23.566], [4.233, 5.287, 23.192], [6.771, 1.815, 18.005], [9.24, 3.548, 19.712], [4.234, 1.787, 23.193], [7.982, 10.488, 17.923], [6.706, 7.07, 19.91], [0.234, 8.792, 21.604], [5.483, 5.293, 21.609], [9.308, 1.954, 17.633], [0.281, 3.539, 23.559], [3.088, 3.539, 23.614], [2.235, 8.424, 15.157], [1.427, 1.717, 17.886], [0.048, 1.817, 19.416], [6.44, 3.535, 19.929], [6.898, 0.037, 22.093], [6.747, 0.002, 19.895], [6.82, 5.236, 18.064], [7.767, 10.346, 15.985], [3.089, 0.038, 23.615], [2.838, 6.953, 18.343], [0.234, 1.793, 21.601], [2.762, 8.788, 21.8], [1.451, 0.008, 19.886], [9.485, 5.288, 23.188], [6.897, 3.538, 22.092], [5.482, 1.793, 21.608], [2.71, 3.498, 17.592], [1.332, 8.548, 17.853], [3.088, 7.038, 23.613], [10.454, 8.746, 19.43], [2.761, 5.288, 21.802], [1.609, 5.514, 14.988], [9.4, 5.054, 17.577], [6.172, 2.504, 12.519], [4.06, 9.099, 16.054], [6.664, 8.76, 17.95], [4.32, 3.378, 16.451], [0.143, 5.47, 16.212], [0.262, 10.259, 15.902], [6.415, 2.115, 15.11], [7.723, 6.69, 14.258], [7.801, 6.617, 15.989], [4.683, 1.952, 15.535], [1.765, 3.033, 15.766], [6.953, 9.456, 14.704], [0.72, 8.676, 16.13], [2.852, 6.733, 14.953], [10.142, 4.171, 15.094], [0.258, 1.63, 16.136], [3.994, 0.574, 16.471], [8.543, 1.86, 13.292], [10.083, 10.287, 12.525], [6.24, 5.879, 13.855]]}, "structure_after_r2SCAN": {"cell_angstrom": [10.5, 10.5, 29.0], "elements": "O O Si Si O O O O O Si O O O Si Si Si O O Si O Si O O Si O Si O Si O O O O O O O Si Si O Si O Si Si Si O O O Si Si O Si O O O O Si O O Si O O O O O O Si O O O O O Si O Hf O O O O Hf Hf Hf O O O O O Hf O Hf O Hf O O O O Hf Hf O O Hf O O O Hf Hf Hf O O O O Hf O O Hf O O Hf Hf O O O O O O O O Hf O Hf O O O O Hf O O O Hf Hf O Hf O O Hf O O O O Mg O O Ge O O Ge O Ge O Ge Ge Ge O Mg O O O O", "tags": "0101110001010011111010110011101101100000001000010100000110111011010100112212122211112121211122221212111212221122211211221221111211121221222112121111111111111111111111", "positions_angstrom": [[4.548, 9.423, 6.425], [9.864, 3.569, 9.432], [1.286, 8.733, 9.034], [0.578, 2.574, 9.855], [2.064, 3.697, 12.825], [3.98, 2.171, 11.229], [8.358, 1.677, 8.595], [8.595, 7.397, 7.888], [8.01, 4.345, 7.7], [4.556, 5.468, 10.158], [7.079, 8.586, 5.935], [10.658, 1.854, 11.227], [4.397, 6.359, 8.812], [4.321, 5.8, 7.315], [7.285, 1.518, 13.399], [4.772, 2.583, 12.58], [9.206, 8.897, 10.204], [10.571, 7.678, 12.088], [9.876, 6.238, 11.769], [0.946, 1.65, 8.577], [9.359, 7.483, 9.336], [2.76, 8.645, 8.346], [5.93, 1.415, 9.8], [1.402, 3.321, 14.25], [8.089, 6.135, 5.709], [7.242, 4.876, 6.356], [9.727, 8.476, 17.7], [4.639, 2.412, 9.76], [4.675, 4.156, 12.92], [6.336, 0.711, 5.453], [6.008, 8.512, 14.875], [3.153, 5.456, 10.977], [6.229, 2.314, 7.492], [4.151, 6.666, 13.307], [10.729, 6.949, 15.842], [0.662, 1.818, 6.966], [0.393, 9.435, 6.359], [3.767, 2.085, 8.427], [6.037, 2.273, 5.895], [2.039, 2.406, 6.39], [8.977, 3.139, 8.164], [6.831, 1.205, 8.493], [10.378, 9.105, 11.357], [0.237, 0.528, 6.06], [6.647, 10.227, 7.872], [4.456, 2.57, 5.754], [3.451, 2.866, 7.009], [10.216, 1.328, 12.677], [1.895, 8.942, 5.917], [1.951, 4.48, 11.398], [9.952, 2.892, 6.881], [6.951, 3.549, 5.383], [3.434, 4.455, 7.292], [9.718, 8.455, 5.766], [8.378, 7.651, 6.301], [5.045, 3.985, 9.714], [1.89, 3.442, 10.163], [3.227, 8.516, 6.772], [0.747, 1.79, 13.877], [0.565, 5.23, 11.459], [4.197, 1.692, 13.814], [3.613, 6.975, 6.445], [1.89, 5.093, 17.481], [5.621, 6.03, 11.249], [6.135, 9.835, 6.374], [9.136, 5.631, 13.062], [0.512, 7.299, 9.21], [8.927, 6.354, 10.429], [0.296, 9.447, 7.972], [5.799, 5.492, 6.749], [5.313, 5.639, 12.8], [1.236, 9.46, 10.483], [2.309, -0.277, 21.869], [6.144, 8.477, 21.39], [8.404, 8.109, 13.655], [0.94, -0.273, 23.342], [2.038, 6.651, 19.72], [10.146, 1.473, 22.97], [2.308, 6.723, 21.868], [10.146, 8.472, 22.972], [4.275, 4.718, 18.438], [10.065, -0.19, 19.299], [4.888, -0.264, 19.66], [7.139, -0.056, 13.129], [6.189, 6.726, 23.348], [8.503, 6.797, 17.738], [9.0, -0.277, 23.398], [6.041, 5.108, 19.318], [3.421, 1.473, 21.586], [0.658, 4.955, 19.262], [1.968, 3.278, 19.6], [4.153, 6.552, 16.26], [0.941, 6.726, 23.343], [9.0, 3.224, 23.397], [4.893, 8.472, 22.973], [7.557, 6.723, 21.874], [4.864, 6.82, 19.54], [0.893, 4.979, 21.385], [3.487, -0.001, 18.253], [8.669, 1.474, 21.586], [4.36, 8.622, 17.87], [10.01, 6.639, 19.323], [8.536, 3.215, 18.015], [2.308, 3.223, 21.869], [5.974, 8.52, 19.268], [9.0, 6.722, 23.399], [6.189, -0.275, 23.347], [8.669, 4.974, 21.585], [4.337, 1.883, 18.6], [6.122, 1.37, 19.345], [8.671, 8.473, 21.586], [6.189, 3.225, 23.348], [4.893, 4.973, 22.974], [7.357, 1.524, 17.781], [9.856, 3.255, 19.524], [4.894, 1.472, 22.975], [8.586, 10.201, 17.665], [7.331, 6.755, 19.684], [0.894, 8.478, 21.386], [6.143, 4.978, 21.391], [9.892, 1.687, 17.444], [0.94, 3.225, 23.341], [3.748, 3.224, 23.397], [2.645, 8.227, 14.991], [2.0, 1.392, 17.702], [0.63, 1.525, 19.216], [7.076, 3.226, 19.725], [7.558, -0.278, 21.875], [7.381, -0.292, 19.681], [7.374, 4.916, 17.859], [8.288, 10.124, 15.749], [3.748, -0.277, 23.397], [3.43, 6.679, 18.149], [0.893, 1.478, 21.384], [3.422, 8.474, 21.582], [2.067, -0.315, 19.708], [10.145, 4.973, 22.971], [7.557, 3.224, 21.874], [6.142, 1.479, 21.39], [3.193, 3.233, 17.477], [1.881, 8.249, 17.662], [3.748, 6.723, 23.396], [11.051, 8.462, 19.25], [3.421, 4.974, 21.584], [2.06, 5.325, 14.817], [9.936, 4.816, 17.43], [6.359, 2.334, 12.371], [4.518, 8.816, 15.871], [7.236, 8.482, 17.725], [4.746, 3.124, 16.288], [0.644, 5.252, 16.044], [0.607, 9.981, 15.834], [6.735, 1.814, 14.927], [8.053, 6.479, 14.142], [8.215, 6.376, 15.852], [5.03, 1.693, 15.366], [2.159, 2.842, 15.634], [7.423, 9.321, 14.444], [1.163, 8.421, 15.991], [3.272, 6.551, 14.759], [10.541, 4.015, 14.93], [0.804, 1.333, 15.971], [4.4, 0.299, 16.295], [8.818, 1.962, 13.174], [10.141, 10.224, 12.496], [6.561, 5.685, 13.775]]}, "run_times": ["melt and quench of 2 cells with the learned potential PET-MAD, 64 runs (166 atoms): 1,960 to 6,501 s each on 4 vCPUs (AMD EPYC, Intel Xeon).", "r²SCAN relaxation, 128 runs (166 atoms): 92 to 930 s each on 16 vCPUs (AMD EPYC, Intel Xeon).", "HSE06 single point, 4 runs (166 atoms): 463 to 975 s each on 16 vCPUs (AMD EPYC, Intel Xeon)."]}